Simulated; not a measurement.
{"formula": "Sr2MnCrO6", "space_group": "P4/mmm", "property": "magnetic ground state among collinear orders", "method": {"name": "r²SCAN+U (U = 1.7 eV on Mn and 1 eV on Cr)", "program": "dft", "known_error": "On oxides and halides with a U in our tests, it told rightly whether a magnet has a net moment or is an antiferromagnet in 158 of 184, missed measured ordered moments by 0.3 μB on average, and gave an order to 10 of 11 that really have none. Its competing phases and elements may have used any of our builds. Put on one zero, their energies agreed within 0.13 meV per atom in nine of ten, but about one magnetic run in fifty ended in another state."}, "notes": ["The moments are spins alone, and a site's is that within a sphere whose radius is about 0.4 of its atom's shortest bond.", "A label such as O1 counts that element's sites, in the structure's order."], "caution": "Some of these results are doubtful; see the notes after them.", "values": {"magnetic_order": "ferrimagnetic", "kind_of_order_is_decided_in_this_method": true, "net_moment_μB_per_formula_unit": 1.0, "magnetisation_T": 0.11, "site_moments_μB": {"Mn": 2.47, "Cr": -1.76, "O1": 0.06, "O2": 0.12}, "spin_polarisation_at_fermi_level_percent": -100, "whole_band_gap_of_the_insulating_spin_eV": 0.63, "list_of_orders": [{"order": "the ground state's order (spins opposed in none of the Mn–Mn pairs at 3.80 Å, none of the Cr–Cr pairs at 3.80 Å, all of the Cr–Mn pairs at 3.83 Å and none of the Mn–Mn pairs at 5.41 Å)", "energy_meV_per_magnetic_atom": -99}, {"order": "spins opposed in all of the Mn–Mn pairs at 3.80 Å, all of the Cr–Cr pairs at 3.80 Å, all of the Cr–Mn pairs at 3.83 Å and none of the Mn–Mn pairs at 5.41 Å", "energy_meV_per_magnetic_atom": -84}, {"order": "spins opposed in all of the Mn–Mn pairs at 3.80 Å, all of the Cr–Cr pairs at 3.80 Å, half of the Cr–Mn pairs at 3.83 Å and all of the Mn–Mn pairs at 5.41 Å", "energy_meV_per_magnetic_atom": -62}, {"order": "parallel spins", "energy_meV_per_magnetic_atom": 0}]}, "structure": {"cell": {"a": 5.4, "c": 3.788}, "sites": [["Sr", "2e", 0, 0.5, 0.5], ["Mn", "1a", 0, 0, 0], ["Cr", "1c", 0.5, 0.5, 0], ["O", "1b", 0, 0, 0.5], ["O", "1d", 0.5, 0.5, 0.5], ["O", "4j", 0.248, 0.248, 0]], "relaxed_in": "r²SCAN+U (U = 1.7 eV on Mn and 1 eV on Cr)", "starting_structure": "a calculated one from the Materials Project"}, "ground_state": {"method": "r²SCAN+U", "program": "dft", "energy_above_hull_meV_per_atom": 39}, "notes_on_the_results": {"notes": ["By their coarse meshes of k-points, the list's energies can be several meV off.", "The polarisation is averaged over about 0.1 eV, and is negative since it favours the minority spin.", "Spins are parallel out to 3.79 Å, and opposed in all of the Cr–Mn pairs at 3.82 Å and in all at 5.38 Å. The pairs that O bridges at over 140° are Cr–O–Cr at 3.79 Å (180°), all parallel; Mn–O–Mn at 3.79 Å (180°), all parallel; and Cr–O–Mn at 3.82 Å (180°), all opposed.", "This is the lowest state found from 14 collinear starts. The list's distances and energies, per Mn or Cr atom, are from rougher runs with fewer k-points, on the structure relaxed from parallel spins. With the two compared states relaxed and with the full k-points, this state lies 103 meV per Mn or Cr atom below parallel spins. The list leaves out further states, from −62 up.", "The Cr ions lie on a symmetry axis and, by a rough count from the net moment, may have their d level partly filled, and no run started from a Jahn–Teller distortion that alternates from ion to ion. So r²SCAN+U could have missed a gap that needs such a distortion, or an order of the orbitals or charges.", "The electrons with a U may settle in several states, and this is the lowest that a search found in this cell.", "It is a half-metal, with its gap in the majority spin.", "The crystal comes out as a metal with its U, which suits insulators: a U favours moments, and an order of charges or orbitals that would open a gap can be missed."]}}